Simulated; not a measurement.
{"film": "amorphous Ga₂O₃", "guest": "Ba", "charge": "+2", "method": "Plane-wave PAW DFT in our DFT code, at Γ, in fixed periodic cells with one added atom of the guest. Many starts were proposed by a learned potential, and r²SCAN found every structure here, with a cutoff of 330 eV, coarse grids and a held total spin. Energies are single points at those structures, with a free spin and the program's search for lower electronic states, in r²SCAN, r²SCAN+rVV10 and PBEsol at 570 eV, and in HSE06 and DD-PBE0 at 510 eV. (The cutoffs are smooth, and the program's warnings quote their upper ends, 10% higher.) Another method may prefer another site, spin or path than r²SCAN's. DD-PBE0 is PBE0 with 1/ε∞ of exact exchange, here 0.29. A full shell with a wide gap was tested for a magnetic state only in r²SCAN. There is no spin–orbit coupling, and no thermal or zero-point term. A cell's highest filled and lowest empty Kohn–Sham levels are given where they lie at the guest, shifted for its images, which can put them outside the gap.", "cells": "The film is modelled by 6 periodic cells, with no surface, which were chosen from 8 for a low energy and a wide gap. First the learned potential PET-MAD-S 1.6 quenched them from the melt at a median rate of about 50 K/ps, with springs to keep hot anions from pairing. r²SCAN, in an earlier build of our DFT code, then aged each by keeping whichever of over 100 local disturbances lowered it, and r²SCAN+rVV10 relaxed it to zero stress. This record uses 2 of them.", "check_against_measurements": "This film and charge haven't been checked. In the method's main check, which it missed, singly charged ions' barriers in SiO₂ and As₂Se₃ were about a quarter too low. Six looser comparisons were from 56% too low to 31% too high, and four disputed or doubtful measurements were missed by factors of 2 to 9.", "known_errors": "Cells' barriers scatter by a median 21% of their mean. A missed chain leaves a barrier too high, and a missed site too low. Searched twice as hard from another seed, 11 barriers under 2.8 eV moved by a mean of 7% (37% at worst). Higher ones are usually too high: 11 moved by a mean of 12% (39% at worst), mostly downwards. The RPA, at r²SCAN's structures, differed from 113 full shells' barriers by a mean of 4%, and VASP's r²SCAN from 14 barriers by 1%. In cells four times as large, 9 barriers at charge +1 moved by a mean of 1.4%, and 3 other saddles weren't found again. Real films have rarer and deeper traps, and other defects, than a few small cells do.", "film_alone": {"atoms_in_a_cell": {"Ga": 42, "O": 63}, "density_g_per_cm3": 5.33, "r²SCAN_permittivity_at_Γ_as_a_median_of_three_cells": {"static": 11.27, "optical": 3.47}, "gap_at_Γ_eV": {"r²SCAN": 2.6, "r²SCAN+rVV10": 2.55, "PBEsol": 1.95, "HSE06": 3.78, "DD-PBE0": 4.93}}, "definitions": "A cell's barrier is the highest top on the lowest chain of hops found that takes the guest from its lowest site to a site at least 10 Å away, and counts from the lowest site. The search, in r²SCAN, pulled the guest from the low sites in many directions, ran elastic bands between some of them, converged the saddles that mattered, and relaxed to both sides of each. The other methods were run only at the first site and r²SCAN's one or two highest tops, so they can miss their own highest. It's that atom's own barrier, with no field and no other defect. The charge is the whole cell's, and the barrier has no correction for its images. The film's strain energy is that of its atoms as they stand, with the guest taken away, over the untouched film. Its lasting change compares the last site with the first, each emptied and relaxed. Two of the film's atoms count as bonded up to 0.33 Å over their covalent radii's sum, unless both are Si, Ge, B or P and they share two or more N, O or C neighbours. A bond is listed as broken or made only if their distance also changes by over 0.5 Å, and a metal's contacts with metals, Si or Ge aren't listed.", "this_charge's_mean_energy_over_the_stablest_at_mid-gap_eV": {"r²SCAN": 0.0, "HSE06": 0.0}, "methods_spread_percent_of_r²SCAN's": 7, "methods_agree_on_the_cells'_order": true, "by_cell": {"cell 1": {"search": "4 paths that a learned potential proposed, 239 pulls and 8 bands met 88 sites and 22 converged saddles, in 11,040 force calls, of which the last 4,812 gained little or nothing.", "r²SCAN": {"lowest_site": {"film's_bonds_changed": "none", "neighbours_Å": "O 2.62, O 2.65, O 2.72, O 2.82, O 2.86, O 2.93, O 3.12, O 3.15", "guest's_Bader_charge_e": 1.64, "cell's_moment_μB": 0, "film's_strain_energy_eV": 1.36, "atoms_within_3.6_Å_of_the_guest_xyz": "O -2.35 -0.35 -1.09; O 1.62 -2.09 0.12; O 0.68 -1.22 -2.34; O 1.93 0.00 2.06; O 0.83 2.41 1.30; O 1.07 2.21 -1.59; O -2.39 1.31 1.51; O -0.75 0.44 3.03; Ga 2.36 -1.71 -1.59; Ga -0.79 2.27 2.36; Ga -3.28 0.86 -0.10; Ga 0.69 -0.57 3.31; Ga -2.96 -1.98 -0.50"}, "highest_top": {"distance_from_the_lowest_site_Å": 9.6, "film's_bonds_changed_since_then": {"broken": {"Ga–O": 12}, "made": {"Ga–O": 7}}, "neighbours_Å": "O 2.40, O 2.48, O 2.54, O 2.55, O 2.65, O 2.65, O 2.81, Ga 2.88, O 2.90, O 3.02", "guest's_Bader_charge_e": 1.52, "cell's_moment_μB": 0, "highest_filled_level": {"over_the_film's_valence_edge_eV": -0.43, "share_on_the_guest": 0.06}, "film's_strain_energy_eV": 5.83, "atoms_within_3.6_Å_of_the_guest_xyz": "O 0.24 1.13 -2.10; O -2.25 0.03 -1.03; O 1.50 -0.06 2.05; O 2.30 -0.57 -0.94; O 0.34 -2.63 -0.09; O -1.34 -1.52 1.71; O -2.20 0.97 1.46; Ga -2.29 1.68 -0.31; Ga 2.75 0.47 0.72; O -0.79 2.78 -0.30; Ga 0.17 -1.10 2.79; Ga -1.46 -2.64 0.10; O 2.11 2.16 0.15; Ga 1.97 0.42 -2.52; Ga 0.94 2.96 -1.17"}, "hops": [{"top_eV": 0.89, "neighbours_at_the_top_Å": "O 2.56, O 2.65, O 2.77, O 2.86, O 2.91, O 2.96, O 3.03, O 3.20, O 3.35, O 3.38", "next_site_eV": 0.28, "neighbours_there_Å": "O 2.58, O 2.59, O 2.66, O 2.67, O 2.89, O 2.97, O 3.10, O 3.20, O 3.28, O 3.34", "guest_moves_Å": 1.3, "film's_largest_move_Å": 1.7, "lesser_sites_passed": 2}, {"top_eV": 4.9, "neighbours_at_the_top_Å": "O 2.48, O 2.48, O 2.60, O 2.64, O 2.75, O 2.81, O 2.92", "next_site_eV": 4.18, "neighbours_there_Å": "O 2.54, O 2.57, O 2.59, O 2.60, O 2.67, O 2.68, O 2.71, O 2.81, O 2.98", "guest_moves_Å": 5.1, "film's_largest_move_Å": 1.3, "lesser_sites_passed": 1}, {"top_eV": 5.97, "neighbours_at_the_top_Å": "O 2.48, O 2.49, O 2.51, O 2.57, O 2.57, O 2.68, O 2.71, O 2.73, O 3.01", "next_site_eV": 3.77, "neighbours_there_Å": "O 2.47, O 2.53, O 2.56, O 2.59, O 2.65, O 2.76, O 2.77, O 2.92, O 2.94", "guest_moves_Å": 1.0, "film's_largest_move_Å": 2.3}, {"top_eV": 4.53, "neighbours_at_the_top_Å": "O 2.52, O 2.54, O 2.55, O 2.56, O 2.79, O 2.80, O 3.06, O 3.18, O 3.23", "next_site_eV": 3.45, "neighbours_there_Å": "O 2.60, O 2.61, O 2.64, O 2.65, O 2.78, O 2.85, O 3.01, Ga 3.12, O 3.14, O 3.27", "guest_moves_Å": 1.4, "film's_largest_move_Å": 2.0, "lesser_sites_passed": 1}, {"top_eV": 6.08, "neighbours_at_the_top_Å": "O 2.40, O 2.48, O 2.54, O 2.55, O 2.65, O 2.65, O 2.81, Ga 2.88, O 2.90, O 3.02", "next_site_eV": 5.19, "neighbours_there_Å": "O 2.38, O 2.52, O 2.54, O 2.57, O 2.59, O 2.73, O 2.81, Ga 2.82, O 3.05", "guest_moves_Å": 2.1, "film's_largest_move_Å": 3.1}, {"top_eV": 5.73, "neighbours_at_the_top_Å": "O 2.35, O 2.45, O 2.47, O 2.58, O 2.70, Ga 2.81, O 3.02, O 3.22", "next_site_eV": 1.24, "neighbours_there_Å": "O 2.45, O 2.61, O 2.64, O 2.70, O 2.87, O 2.92, O 2.96, O 3.26, O 3.34", "guest_moves_Å": 4.3, "film's_largest_move_Å": 0.9}], "film's_bonds_changed_at_the_end": {"broken": {"Ga–O": 8}, "made": {"Ga–O": 9}}, "lasting_change_in_the_film_eV": 0.13}}, "cell 2": {"search": "4 paths that a learned potential proposed, 263 pulls and 15 bands met 206 sites and 33 converged saddles, in 18,429 force calls, of which the last 2,573 gained little or nothing.", "r²SCAN": {"lowest_site": {"film's_bonds_changed": {"broken": {"Ga–O": 32}, "made": {"Ga–O": 33}}, "neighbours_Å": "O 2.60, O 2.66, O 2.79, O 2.87, O 2.88, O 3.09, O 3.31, O 3.35, O 3.37", "guest's_Bader_charge_e": 1.67, "cell's_moment_μB": 0, "film's_strain_energy_eV": 0.62, "atoms_within_3.6_Å_of_the_guest_xyz": "O 1.61 -0.90 1.83; O -1.12 -1.87 -1.52; O -2.79 -0.09 -0.07; O 0.44 1.56 2.37; O 2.05 -1.23 -1.62; O -1.53 -2.34 1.31; Ga 2.18 0.84 2.32; Ga -2.56 -2.08 -0.31; O 3.14 0.80 0.68; O 1.38 2.94 -0.78; O -1.94 0.07 2.75"}, "highest_top": {"distance_from_the_lowest_site_Å": 13.3, "film's_bonds_changed_since_then": {"broken": {"Ga–O": 22}, "made": {"Ga–O": 19}}, "neighbours_Å": "O 2.47, O 2.55, O 2.63, O 2.64, O 2.76, O 3.15", "guest's_Bader_charge_e": 1.58, "cell's_moment_μB": 0, "film's_strain_energy_eV": 5.5, "atoms_within_3.6_Å_of_the_guest_xyz": "O -1.85 -1.27 1.02; O 1.27 2.17 0.45; O -0.98 -1.52 -1.91; O 1.92 -0.05 -1.82; O 2.19 -0.32 1.66; Ga 2.27 1.69 -1.07; Ga -2.50 -1.64 -0.68; O 0.58 -3.09 -0.06; Ga -1.41 -0.62 2.88; O -0.18 -1.93 2.68; Ga -0.81 -2.98 1.22; Ga -0.34 3.32 0.02; O 0.70 2.62 -2.01; O -0.06 0.67 3.36; Ga 1.13 -1.43 -2.98; Ga 2.28 1.64 2.17"}, "hops": [{"top_eV": 3.11, "neighbours_at_the_top_Å": "O 2.44, O 2.58, O 2.62, O 2.75, O 2.77, O 2.81, O 2.83", "next_site_eV": 2.32, "neighbours_there_Å": "O 2.42, O 2.52, O 2.66, O 2.71, O 2.78, O 2.84, O 2.98, O 3.12, O 3.38", "guest_moves_Å": 0.9, "film's_largest_move_Å": 3.5}, {"top_eV": 2.89, "neighbours_at_the_top_Å": "O 2.42, O 2.52, O 2.60, O 2.86, O 2.87, O 2.90, O 3.11, O 3.12, O 3.37, O 3.40", "next_site_eV": 2.34, "neighbours_there_Å": "O 2.41, O 2.57, O 2.71, O 2.75, O 2.78, O 2.79, O 2.91, O 2.92, O 3.23", "guest_moves_Å": 0.2, "film's_largest_move_Å": 1.2, "lesser_sites_passed": 1}, {"top_eV": 4.77, "neighbours_at_the_top_Å": "O 2.50, O 2.55, O 2.57, O 2.69, O 2.75, O 2.76, O 2.83", "next_site_eV": 2.78, "neighbours_there_Å": "O 2.54, O 2.60, O 2.65, O 2.84, O 2.91, O 2.94, O 3.00, O 3.03, Ga 3.14, O 3.18, O 3.34", "guest_moves_Å": 2.7, "film's_largest_move_Å": 1.6, "lesser_sites_passed": 2}, {"top_eV": 6.96, "neighbours_at_the_top_Å": "O 2.34, O 2.43, O 2.52, O 2.68, Ga 2.83, O 2.88, O 2.89, O 3.13", "next_site_eV": 4.56, "neighbours_there_Å": "O 2.56, O 2.71, O 2.81, O 2.83, O 2.84, O 2.95, O 3.02, O 3.04, O 3.21, O 3.26", "guest_moves_Å": 4.5, "film's_largest_move_Å": 1.7, "lesser_sites_passed": 4}, {"top_eV": 6.63, "top_is": "the highest point of a pull or a band, as no saddle converged", "neighbours_at_the_top_Å": "O 2.36, O 2.46, O 2.64, O 2.65, O 2.98, O 3.06, O 3.07, O 3.14, O 3.35", "next_site_eV": 2.97, "neighbours_there_Å": "O 2.55, O 2.59, O 2.65, O 2.67, O 2.73, O 2.74, O 3.08, O 3.19, O 3.25", "guest_moves_Å": 1.3, "film's_largest_move_Å": 1.8, "lesser_sites_passed": 3}, {"top_is": "the highest point of a pull or a band, as no saddle converged", "neighbours_at_the_top_Å": "O 2.47, O 2.55, O 2.63, O 2.64, O 2.76, O 3.15", "next_site_eV": 4.0, "neighbours_there_Å": "O 2.49, O 2.55, O 2.58, O 2.69, O 2.70, O 2.72, O 2.76, O 2.78", "guest_moves_Å": 7.8, "film's_largest_move_Å": 2.7, "lesser_sites_passed": 4}], "film's_bonds_changed_at_the_end": {"broken": {"Ga–O": 23}, "made": {"Ga–O": 21}}, "lasting_change_in_the_film_eV": 1.02}}}, "doubts": ["Some of these results are doubtful; see the notes after them."], "notes_on_the_results": {"doubts": ["In cell 1 the guest leaves the film damaged, so a lower way probably exists, which may be a collective one.", "The highest top in cell 2 is the highest point of a pull or a band, as no saddle converged, so it's rough, and more often too high than too low."]}, "run_times": ["further relaxations at one charge, in r²SCAN at the searches' cutoff, in our DFT code, 2 runs (106 atoms): 45 to 57 s each on one H100.", "a stretch of the search for hops, in r²SCAN at the searches' cutoff, in our DFT code, 4 runs (106 atoms): 328 to 1,391 s each on one H100.", "searches for saddles and their ends with a learned potential, and not DFT, 4 runs (106 atoms): 330 to 512 s each on one shared H100.", "saddles from proposed paths, in r²SCAN at the searches' cutoff, in our DFT code, 2 runs (106 atoms): 66 to 79 s each on one H100.", "single points in r²SCAN, with the search for lower states, in our DFT code, 8 runs (105 to 106 atoms): 85 to 381 s each on 8 vCPUs (AMD EPYC 9755).", "single points in r²SCAN, then r²SCAN+rVV10, then PBEsol, with the search for lower states, in our DFT code, 5 runs (106 atoms): 77 to 111 s each on 8 vCPUs (AMD EPYC 9755).", "single points in HSE06, then DD-PBE0, with the search for lower states, in our DFT code, 5 runs (106 atoms): 16 to 20 s each on one H100.", "relaxations of the film with the guest taken out, in r²SCAN at the searches' cutoff, in our DFT code, 2 runs (105 atoms): 194 to 422 s each on 4 vCPUs (AMD EPYC 9755)."]}